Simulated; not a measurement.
{"formula": "Sc3Au5", "space_group": "P-62m", "property": "Bader charges", "method": {"name": "r²SCAN, with Bader's analysis of the density", "program": "our DFT code", "known_error": "In our tests on over 100 crystals, our DFT code's and VASP's mean charges of an element differed by 0.01 e in the median, and by about 0.3 e at most, in perchlorates, where our DFT code's match a calculation with all the electrons."}, "notes": ["Sites are numbered by element in the order of the structure's list, and are given only where an element's atoms differ by 0.05 e or more.", "A Bader charge is not an oxidation state: in a salt it's usually smaller, and in an alloy it also counts how the atoms share the space.", "Our own script averages the atoms' charges, and gives any maximum of the density on a bond between two like atoms of a non-metal or metalloid to those atoms.", "Electrons between the atoms, as in an electride, count as an atom's unless the density has a maximum there.", "The values leave out spin–orbit coupling."], "structure": {"cell": {"a": 7.219, "c": 3.403}, "sites": [["Sc", "3f", 0.3906, 0, 0], ["Au", "2d", "1/3", "2/3", 0.5], ["Au", "3g", 0.7704, 0, 0.5]], "relaxed_in": "r²SCAN", "starting_structure": "a calculated one from the Alexandria database"}, "values": {"mean_charges_e": {"Sc": 1.7, "Au": -1.02}, "charges_of_unlike_sites_e": {"Au1": -1.31, "Au2": -0.83}, "mean_basin_volumes_Å3": {"Sc": 10.7, "Au": 24.3}}, "ground_state": {"method": "r²SCAN", "program": "our DFT code", "energy_above_hull_meV_per_atom": 88, "magnetic_order": "none"}, "run_times": {"this_property": ["Our DFT code, r²SCAN single point with Bader charges (8 atoms, 735 k-points): 37 s on 4 vCPUs (Intel Xeon)."]}}